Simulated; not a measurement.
{"formula": "Cd(SH)I", "space_group": "Pmn2_1", "property": "relaxed structure and formation energy", "method": {"name": "r²SCAN+rVV10", "program": "dft"}, "notes": ["A learned potential took the relaxation's first steps, and DFT finished it. No distortion of lower symmetry was looked for, except any that an order of spins or orbitals brings, so the crystal may be unstable against one.", "The values with spin–orbit coupling rest on a further run, with no atom moved. All the others leave it out.", "The hull is built from a list of measured and predicted phases of these elements, in the same method. Most of those were relaxed by a learned potential and then loosely by DFT, which in a few left the potential's cell as it was.", "The formation energy leaves out zero-point energy, which matters with so much hydrogen.", "Our list of phases has no other structure of this formula, so none was compared.", "The gap in r²SCAN+rVV10 is typically 20 to 30% too narrow, by our tests.", "With spin–orbit coupling a gap in r²SCAN+rVV10 is usually too narrow, so it needn't be nearer the real one than the gap without."], "values": {"formation_energy_eV_per_atom": -0.523, "energy_above_hull_meV_per_atom": 6, "cohesive_energy_eV_per_atom": 2.57, "band_gap_eV": 1.89, "gap_is_direct": false, "least_direct_gap_eV": 2.04, "density_g_per_cm3": 4.82, "volume_Å3_per_atom": 23.48, "magnetic_order": "none", "formation_energy_with_spin_orbit_eV_per_atom": -0.516, "band_gap_with_spin_orbit_eV": 1.7, "least_direct_gap_with_spin_orbit_eV": 1.83, "dimensions_of_bonding": 3, "is_polar": true, "nearest_neighbours_Å": {"H–S": 1.35, "Cd–S": 2.66, "H–I": 2.78}, "neighbours": {"Cd": "3 S (2 at 2.66 and 1 at 2.69 Å) and 3 I (2 at 3.00 and 1 at 3.17 Å) [CdS₃I₃ octahedron, angles 83 to 102°]", "H": "1 S at 1.35 Å, facing 1 I at 2.78 Å (S–H···I 156°)", "S": "1 H at 1.35 Å and 3 Cd (2 at 2.66 and 1 at 2.69 Å)", "I": "1 H at 2.78 Å (bonded to another atom) and 3 Cd (2 at 3.00 and 1 at 3.17 Å)"}, "lowest_mixture_of_other_formulas": [{"formula": "CdI2", "space_group": "P6_3mc", "share_of_atoms": 0.375, "formation_energy_eV_per_atom": -0.71, "structure_is_from": "the Materials Project"}, {"formula": "H2S", "space_group": "Pbcm", "share_of_atoms": 0.375, "formation_energy_eV_per_atom": -0.175, "structure_is_from": "the Materials Project"}, {"formula": "CdS", "space_group": "P6_3mc", "share_of_atoms": 0.25, "formation_energy_eV_per_atom": -0.786, "structure_is_from": "the Materials Project"}], "energy_above_that_mixture_meV_per_atom": 6}, "structure": {"cell": {"a": 4.131, "b": 6.984, "c": 6.511}, "sites": [["Cd", "2a", 0, 0.2041, 0], ["H", "2a", 0, 0.7701, 0.1425], ["S", "2a", 0, 0.918, 0.277], ["I", "2a", 0, 0.5975, 0.7585]], "relaxed_in": "r²SCAN+rVV10", "before_relaxation": {"source": "a calculated one, made by putting other elements into a structure from the Materials Project or the Crystallography Open Database and relaxing it with the learned potential PET-OMat", "space_group": "Pmn2_1", "cell": {"a": 4.16, "b": 7.398, "c": 6.732}, "sites": [["Cd", "2a", 0, 0.1876, 0], ["H", "2a", 0, 0.7697, 0.1392], ["S", "2a", 0, 0.9137, 0.2641], ["I", "2a", 0, 0.6044, 0.7163]]}}, "notes_on_the_results": {"notes": ["Through its 3 S and 3 I, Cd shares edges with 2 Cd, and corners with 8 Cd (Cd–S/I–Cd 127 to 133°).", "The crystal's strongest bonds, judged by their lengths, formed layers before its relaxation, and now form a three-dimensional network. A bond that joins them, Cd–I, has shortened from 3.63 to 3.17 Å.", "The formation energy is relative to hcp Cd, H₂ molecules, orthorhombic S₈ and solid I₂.", "No moments survive from a start with parallel spins.", "The band gap is indirect, from the zone-boundary point k = (0, 0.5, 0) to Γ. The least direct gap lies at Γ. Here k is in the reciprocal axes of the conventional cell."], "on_the_method": {"known_error": "On compounds with a large volume per atom in our tests, it missed measured formation enthalpies by 0.06 eV per atom and volumes by 1.7% on average. Its competing phases and elements may have used any of our builds. Put on one zero, their energies agreed within 0.13 meV per atom in nine of ten, but about one magnetic run in fifty ended in another state."}}, "run_times": {"relaxation_and_ground_state": ["r²SCAN+rVV10 single point, 3 runs (8 atoms): from 4 s (45 k-points) to 31 s (54 k-points, spin-polarised) on 4 vCPUs, summing to 58 s.", "r²SCAN+rVV10 relaxation (8 atoms, 54 k-points, 8 steps): 42 s on 4 vCPUs (Intel Xeon Platinum 8124M).", "r²SCAN+rVV10 single point with band energies, 2 runs (8 atoms, 54 k-points): 13 s (bands at 8 k-points) and 31 s (bands at 87 k-points) on 4 vCPUs (Intel Xeon).", "r²SCAN+rVV10+SOC single point with band energies, 2 runs (8 atoms, 45 k-points): 22 s (with a search for the band edges over many further k-points) and 24 s (bands at 12 k-points) on 4 vCPUs (Intel Xeon).", "Together these used 13 vCPU-minutes."]}}